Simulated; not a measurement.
{"material": "amorphous SiO₂/largely crystalline HfO₂ with an oxide layer of 50% Ag and 50% Tl", "family": "dipole layers between amorphous silica and largely crystalline hafnia", "design": {"dopant": "Ag", "codopant": "Tl", "share": 50}, "added_cations_1e14_per_cm2": {"Ag": 3.63, "Tl": 3.63}, "method": "Learned potentials made this structure. NEP89 quenched the two films, and PET-MAD relaxed them, and then, with every mass set to 25 u, melted the middle of the stack at 5000 K, held it at 3200 K for 4.5 ps, cooled it to 1400 K in 9 ps and then to 100 K, and relaxed it. r²SCAN at 500 eV (PAW, Γ point, dipole correction) then relaxed it for up to 12 steps, towards 0.12 eV/Å. Atoms tagged 0 stayed where the potentials put them, and those tagged 2 moved as one body. The undoped stacks' and crystalline oxides' values were calculated beforehand in the DFT code, with the same PAW files. A threshold shift is the vacuum step of a blank, which is the same stack with a layer of HfO₂, less this stack's.", "check_against_measurements": "This method missed its check: for six elements, differences between mean shifts were 0.32 V off, where 0.25 was allowed and predicting no change gives 0.44. That supports a large change's direction, and not its size. The other quantities are unchecked. No measured shift was compared for Ag. No measured shift was compared for Tl.", "limits": "There is no silicon channel, gate metal or fixed charge, and the layer was put at the interface by hand. The potentials have no explicit long-range electrostatics. PET-MAD's energies favour large dipoles more than r²SCAN's do, so it probably exaggerates differences between layers. The slab's free faces can set its gap. The melt's height is fixed by an assumed volume for each oxide, which the added thickness mostly repeats.", "note": "This is one small glass. Its step scatters from glass to glass by 0.6 to 1.2 V, depending on the layer, so only the mean of many is a prediction. A state's shares are as the DFT code divides it among the atoms, and another division would give other shares.", "zero_of_the_shifts": "The blank only adds HfO₂ to HfO₂, which should shift nothing, yet its vacuum step lies 0.26 ± 0.05 V from that of the stack with no layer, for an unknown cause. So the zero of these shifts is unsure by about that much, and those from the blank were mostly more negative than the measured ones.", "threshold_shift_of_all_cells_V": {"mean": -0.949, "standard_error": 0.081, "cells": 123, "mean_from_the_stack_with_no_layer": -0.672}, "r2SCAN": {"vacuum_step_hafnia_less_silica_eV": -2.107, "slab_gap_eV": 2.51, "highest_filled_state_shares": {"O": 0.46, "Si": 0.03, "Hf": 0.0, "Ag": 0.5, "Tl": 0.01}, "lowest_empty_state_shares": {"O": 0.33, "Si": 0.02, "Hf": 0.01, "Ag": 0.5, "Tl": 0.14}, "threshold_shift_V": 0.679, "largest_force_left_eV_per_angstrom": 0.094, "dopants": {"Ag": {"effective_coordination_number": 2.81, "oxygen_bond_angstrom": 2.279, "share_of_its_oxygens_on_Si": 0.7, "share_of_its_oxygens_on_Hf": 0.5}, "Tl": {"effective_coordination_number": 4.07, "oxygen_bond_angstrom": 2.754, "share_of_its_oxygens_on_Si": 0.75, "share_of_its_oxygens_on_Hf": 0.38}}, "Si_O_Si_bridges": 41, "oxygens_on_one_Si": 14, "O_O_bonds": 0}, "structure_from_the_learned_potentials": {"cell_angstrom": [10.5, 10.5, 29.0], "elements": "O Si Si Si O O O Si O O O Si Si O Si O Si Si Si O Si O O Si O O O Si Si O O O O O Si O O Si O O Si O O O O Si O O Si O O O O Si O Si O O O Si Si O O Si O O O O O O O O O O O O O O O Hf O O O Hf O O O Hf O O Hf O Hf O O O O Hf O O O Hf O O Hf O O Hf Hf Hf O O O Hf O Hf O O O O O Hf Hf Hf Hf O O O Hf Hf O O Hf O O O Hf Hf Hf O Hf O O O O O O Ag Ag Tl Tl Ag Ag Tl O Tl", "tags": "001111000001101110010001101001100011101001111100110101001111100011011110122121111112121212212111211222211221211221212212121221111222122211212221111111111111", "positions_angstrom": [[3.377, 3.662, 5.966], [4.443, 4.417, 6.95], [7.182, 6.602, 9.16], [6.405, 1.335, 14.338], [7.358, 5.115, 18.016], [7.363, 10.413, 11.018], [4.053, 10.207, 8.414], [3.452, 9.07, 7.411], [10.32, 10.194, 5.779], [0.429, 7.787, 7.062], [9.6, 4.135, 7.277], [7.276, 9.31, 16.871], [3.934, 10.007, 10.088], [0.727, 4.237, 5.322], [6.08, 4.463, 14.168], [9.978, 9.357, 11.284], [8.554, 9.397, 10.41], [1.226, 7.245, 8.411], [0.24, 4.218, 8.396], [6.974, 9.274, 15.291], [5.361, 7.169, 6.894], [0.87, 9.965, 8.234], [9.397, 2.346, 5.288], [8.229, 9.627, 14.262], [0.43, 1.281, 10.235], [4.699, 8.564, 6.507], [4.727, 3.968, 11.022], [9.644, 3.925, 5.69], [10.428, 0.563, 8.909], [5.45, 3.626, 16.832], [9.024, 10.241, 9.121], [4.219, 6.012, 6.827], [7.773, 5.666, 7.921], [6.551, 6.678, 5.902], [0.918, 2.746, 10.76], [6.534, 4.936, 12.681], [10.412, 3.745, 9.894], [0.819, 9.331, 6.734], [4.526, 4.726, 14.505], [2.749, 7.837, 8.249], [1.814, 3.294, 6.168], [5.722, 0.826, 12.939], [0.764, 3.044, 12.328], [7.96, 0.758, 14.17], [8.058, 2.876, 16.697], [1.066, 8.812, 11.057], [6.019, 4.172, 6.557], [0.948, 5.666, 8.507], [6.218, 1.06, 11.369], [4.815, 0.83, 10.57], [9.992, 1.498, 7.656], [8.056, 8.614, 13.043], [1.41, 1.772, 5.758], [3.485, 4.114, 9.98], [2.364, 9.515, 6.283], [7.235, 5.285, 6.412], [1.44, 7.996, 12.392], [2.47, 2.87, 10.291], [0.737, 7.778, 9.842], [6.292, 4.203, 11.22], [7.022, 4.125, 16.728], [4.112, 3.984, 8.474], [5.928, 7.349, 8.422], [10.37, 1.303, 6.074], [6.86, 5.391, 10.239], [6.834, 2.614, 11.184], [1.483, 3.366, 7.766], [4.697, 8.721, 10.649], [2.333, 9.848, 10.637], [8.006, 7.854, 9.938], [2.758, 5.478, 10.352], [8.346, 4.826, 5.295], [8.593, 10.268, 17.098], [3.463, 5.203, 21.894], [10.461, 10.452, 21.891], [1.501, 3.247, 19.234], [6.961, 7.73, 21.704], [6.69, 2.449, 18.861], [3.846, 2.631, 18.669], [3.564, 9.717, 19.692], [5.222, 0.518, 20.123], [2.031, 0.601, 19.896], [5.563, 1.079, 15.693], [10.462, 3.729, 23.28], [1.774, 5.724, 20.078], [8.71, 2.435, 23.651], [2.472, 2.866, 16.331], [1.712, 1.066, 22.174], [10.492, 7.94, 17.504], [5.211, 7.688, 23.659], [3.463, 3.728, 23.276], [7.386, 7.735, 17.199], [5.214, 1.065, 22.174], [9.025, 3.207, 19.46], [10.427, 5.523, 18.214], [6.365, 10.146, 17.936], [3.46, 2.476, 21.69], [0.038, 9.773, 16.677], [5.21, 8.437, 19.733], [1.716, 4.875, 23.71], [3.462, 10.45, 21.888], [8.712, 6.321, 22.191], [1.711, 2.435, 23.644], [8.654, 5.679, 20.135], [2.058, 1.55, 18.011], [8.712, 10.132, 23.708], [10.463, 5.205, 21.898], [6.867, 9.516, 19.978], [10.461, 8.985, 23.286], [3.508, 4.506, 16.257], [1.77, 0.063, 16.29], [5.212, 2.434, 23.646], [10.454, 2.48, 21.693], [0.038, 4.41, 19.868], [5.212, 4.874, 23.709], [1.718, 6.63, 18.007], [10.453, 7.732, 21.705], [8.709, 7.689, 23.666], [2.212, 6.056, 16.165], [6.961, 2.478, 21.691], [5.271, 4.829, 20.138], [8.711, 1.068, 22.176], [8.633, 1.591, 18.319], [5.214, 6.317, 22.187], [6.963, 3.727, 23.279], [0.041, 1.142, 17.804], [8.406, 8.35, 19.528], [2.614, 8.294, 18.555], [5.287, 1.57, 17.723], [3.462, 8.983, 23.283], [6.964, 5.203, 21.896], [1.713, 10.13, 23.705], [8.799, 6.873, 18.37], [5.211, 10.13, 23.706], [1.709, 7.689, 23.658], [8.714, 4.876, 23.712], [7.135, 4.117, 19.908], [3.353, 4.174, 19.834], [6.962, 8.983, 23.285], [3.472, 5.328, 18.17], [1.712, 6.318, 22.188], [6.963, 10.45, 21.891], [3.46, 7.728, 21.702], [8.369, 0.591, 20.007], [6.564, 2.921, 14.154], [9.734, 9.41, 14.872], [3.734, 0.233, 17.909], [6.128, 8.326, 12.144], [1.221, 5.412, 11.979], [9.566, 3.187, 14.295], [9.892, 7.04, 13.365], [5.311, 6.777, 18.289], [3.576, 7.094, 11.54], [3.687, 9.023, 15.996], [7.058, 5.065, 15.362], [2.513, 1.562, 13.876]]}, "structure_after_r2SCAN": {"cell_angstrom": [10.5, 10.5, 29.0], "elements": "O Si Si Si O O O Si O O O Si Si O Si O Si Si Si O Si O O Si O O O Si Si O O O O O Si O O Si O O Si O O O O Si O O Si O O O O Si O Si O O O Si Si O O Si O O O O O O O O O O O O O O O Hf O O O Hf O O O Hf O O Hf O Hf O O O O Hf O O O Hf O O Hf O O Hf Hf Hf O O O Hf O Hf O O O O O Hf Hf Hf Hf O O O Hf Hf O O Hf O O O Hf Hf Hf O Hf O O O O O O Ag Ag Tl Tl Ag Ag Tl O Tl", "tags": "001111000001101110010001101001100011101001111100110101001111100011011110122121111112121212212111211222211221211221212212121221111222122211212221111111111111", "positions_angstrom": [[3.377, 3.662, 5.966], [4.443, 4.417, 6.95], [7.172, 6.571, 9.152], [6.645, 0.962, 14.243], [7.602, 4.562, 17.958], [7.355, 10.271, 10.976], [4.053, 10.207, 8.414], [3.452, 9.07, 7.411], [10.32, 10.194, 5.779], [0.429, 7.787, 7.062], [9.6, 4.135, 7.277], [7.501, 8.743, 16.748], [3.938, 9.968, 10.061], [0.727, 4.237, 5.322], [6.368, 4.02, 14.109], [9.989, 9.37, 11.239], [8.578, 9.334, 10.352], [1.226, 7.245, 8.411], [0.24, 4.218, 8.396], [7.143, 8.731, 15.183], [5.361, 7.169, 6.894], [0.87, 9.965, 8.234], [9.397, 2.346, 5.288], [8.354, 9.103, 14.119], [0.422, 1.262, 10.237], [4.699, 8.564, 6.507], [4.79, 3.864, 11.01], [9.644, 3.925, 5.69], [10.428, 0.563, 8.909], [5.695, 3.087, 16.782], [9.026, 10.224, 9.09], [4.219, 6.012, 6.827], [7.773, 5.666, 7.921], [6.551, 6.678, 5.902], [0.962, 2.714, 10.724], [6.736, 4.63, 12.658], [10.451, 3.734, 9.907], [0.819, 9.331, 6.734], [4.787, 4.104, 14.42], [2.749, 7.837, 8.249], [1.814, 3.294, 6.168], [5.802, 0.677, 12.87], [0.894, 2.859, 12.318], [8.106, 0.228, 14.017], [8.31, 2.366, 16.637], [1.085, 8.884, 11.035], [6.019, 4.172, 6.557], [0.948, 5.666, 8.507], [6.262, 0.954, 11.297], [4.818, 0.773, 10.57], [9.992, 1.498, 7.656], [8.144, 8.164, 12.848], [1.41, 1.772, 5.758], [3.533, 4.067, 9.993], [2.364, 9.515, 6.283], [7.235, 5.285, 6.412], [1.521, 8.278, 12.453], [2.515, 2.808, 10.25], [0.803, 7.773, 9.879], [6.366, 4.075, 11.159], [7.255, 3.6, 16.654], [4.112, 3.984, 8.474], [5.928, 7.349, 8.422], [10.37, 1.303, 6.074], [6.86, 5.348, 10.234], [6.888, 2.479, 11.053], [1.483, 3.366, 7.766], [4.601, 8.652, 10.662], [2.334, 9.941, 10.597], [8.052, 7.798, 9.883], [2.795, 5.398, 10.455], [8.346, 4.826, 5.295], [8.796, 9.724, 16.985], [3.733, 4.537, 21.789], [10.732, 9.786, 21.786], [1.754, 2.645, 19.138], [7.232, 7.064, 21.599], [6.944, 1.857, 18.777], [4.104, 2.024, 18.601], [3.823, 9.112, 19.554], [5.484, -0.099, 20.015], [2.284, -0.04, 19.796], [5.842, 0.637, 15.599], [10.733, 3.063, 23.174], [2.033, 5.124, 19.973], [8.981, 1.769, 23.546], [2.7, 2.284, 16.304], [1.982, 0.4, 22.068], [10.748, 7.372, 17.394], [5.482, 7.022, 23.554], [3.733, 3.062, 23.171], [7.664, 7.172, 17.076], [5.484, 0.399, 22.068], [9.281, 2.617, 19.39], [10.688, 4.934, 18.085], [6.577, 9.541, 17.829], [3.731, 1.81, 21.585], [0.228, 9.194, 16.54], [5.468, 7.813, 19.653], [1.986, 4.209, 23.605], [3.732, 9.784, 21.783], [8.982, 5.655, 22.086], [1.982, 1.769, 23.539], [8.933, 5.097, 20.033], [2.291, 0.942, 17.884], [8.983, 9.466, 23.602], [10.733, 4.539, 21.793], [7.114, 8.902, 19.856], [10.731, 8.319, 23.181], [3.749, 3.893, 16.151], [1.972, -0.549, 16.215], [5.482, 1.768, 23.54], [10.725, 1.814, 21.587], [0.303, 3.831, 19.737], [5.483, 4.208, 23.604], [1.975, 6.039, 17.862], [10.723, 7.066, 21.6], [8.98, 7.023, 23.561], [2.465, 5.458, 16.03], [7.231, 1.812, 21.586], [5.529, 4.263, 20.036], [8.982, 0.402, 22.071], [8.885, 1.015, 18.241], [5.485, 5.651, 22.082], [7.234, 3.061, 23.174], [0.269, 0.557, 17.695], [8.675, 7.763, 19.425], [2.912, 7.67, 18.416], [5.532, 0.999, 17.637], [3.732, 8.317, 23.178], [7.234, 4.537, 21.791], [1.984, 9.464, 23.599], [9.067, 6.306, 18.255], [5.481, 9.464, 23.6], [1.98, 7.023, 23.553], [8.984, 4.21, 23.606], [7.395, 3.534, 19.801], [3.612, 3.583, 19.716], [7.233, 8.317, 23.18], [3.717, 4.73, 18.053], [1.983, 5.652, 22.082], [7.233, 9.784, 21.786], [3.73, 7.062, 21.597], [8.633, -0.014, 19.905], [7.012, 2.526, 14.102], [9.854, 8.849, 14.745], [3.987, -0.36, 17.782], [6.129, 8.098, 12.02], [1.755, 4.974, 12.446], [9.989, 2.45, 14.444], [10.195, 6.776, 13.033], [5.538, 6.232, 18.077], [3.382, 7.09, 11.712], [3.893, 8.502, 15.776], [7.264, 4.627, 15.356], [2.772, 0.909, 13.115]]}, "run_times": ["melt and quench of 2 cells with the learned potential PET-MAD, 64 runs (156 atoms): 1,989 to 6,281 s each on 4 vCPUs (AMD EPYC, Intel Xeon).", "r²SCAN relaxation, 124 runs (156 atoms): 122 to 889 s each on 16 vCPUs (AMD EPYC, Intel Xeon).", "HSE06 single point, 4 runs (156 atoms): 450 to 810 s each on 16 vCPUs (AMD EPYC, Intel Xeon)."]}